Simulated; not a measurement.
{"formula": "LiCr2TiSe6", "space_group": "P-3m1", "property": "vacancy", "of": {"defect": "Cr vacancy", "ends_as": "Li on Cr's site, 4.8 Å from a vacancy of Li", "charge": 0}, "method": {"name": "r²SCAN+rVV10 supercell, relaxed in a fixed cell", "program": "dft", "known_error": "In 25 pure metals the vacancy's energy was 0.3 eV from the measured one on average and up to 1.1 eV off; no alloy or metallic compound was checked, and of magnetic compounds only two oxides, whose O vacancies were 0.3 and 0.9 eV too high."}, "notes": ["It is in an antiferromagnetic supercell of 140 atoms that repeats every 9.5 Å.", "In the compound the chemical potential of Cr is at most its element's, and wherever it is lower, the vacancy costs less by as much.", "The remaining notes are on the crystal's structure and ground state.", "Without a U, r²SCAN+rVV10 can turn an insulating sulfide or selenide with moments into a metal, as r²SCAN did GaV₄S₈ in our tests, though most such metals had no gap in HSE06 either.", "r²SCAN+rVV10 can give a metal moments that are too large, or that the real one lacks, and can choose the wrong order."], "caution": "The crystal's structure or ground state is in some doubt; see the notes after the results.", "structure": {"cell": {"a": 3.583, "c": 17.958}, "sites": [["Li", "1a", 0, 0, 0], ["Cr", "2c", 0, 0, 0.1786], ["Ti", "1b", 0, 0, 0.5], ["Se", "2d", "1/3", "2/3", 0.0958], ["Se", "2d", "1/3", "2/3", 0.4165], ["Se", "2d", "1/3", "2/3", 0.7448]], "relaxed_in": "r²SCAN+rVV10", "starting_structure": "a calculated one, made by putting other elements into a structure from the Materials Project or the Crystallography Open Database and relaxing it with the learned potential PET-OMat"}, "values": {"formation_energy_with_its_atom_put_in_its_element_eV": 3.95, "the_same_with_no_atom_moved_eV": 4.25, "element_as": "antiferromagnetic bcc Cr (space group Im-3m)", "change_of_net_moment_muB": 5.4}, "ground_state": {"method": "r²SCAN+rVV10", "program": "dft", "energy_above_hull_meV_per_atom": 22, "magnetic_order": "antiferromagnetic", "kind_of_order_is_decided_in_this_method": false}, "notes_on_the_results": {"notes": ["Relaxing moves the nearest atoms: 6 Se by 0.10 Å outwards on average. One Li atom moves into the empty site and leaves its own, so the defect is an antisite, 4.8 Å from a vacancy of Li. The distances that shorten by 0.4 Å or more, to under 3.6 Å, are 1 Li–Se from 5.74 to 2.57 Å, 1 Li–Se from 4.48 to 2.57 Å, 1 Li–Se from 5.03 to 2.64 Å, 1 Li–Se from 6.17 to 2.65 Å, 1 Li–Se from 7.14 to 2.66 Å, 1 Li–Li from 3.58 to 2.98 Å and 5 more, which may include new bonds.", "A learned potential (PET-OMat) gave DFT its first guess, and found no other low minimum by pushing the atoms around this vacancy. The potential also relaxed nearby atoms of other elements into the empty site. Only its lowest result was a further starting structure for DFT, with one Li moved in from 4.8 Å away, though the nearest Li lies at 3.2 Å. That led to the lowest form. No run began with a new bond between the anions around the site that the Li left, which might lower the form with the moved Li. A form with the site still empty could persist behind a barrier, which wasn't calculated. Such a search can miss a still lower form. Also relaxed: the same site from its first guess, 0.13 eV higher (its largest move is Li's 0.15 Å).", "The remaining notes are on the crystal's structure and ground state.", "The crystal's relaxation moved far from the starting structure.", "The magnetic order is undecided, since the lowest states are too close to rank with confidence."]}, "run_times": {"this_property": ["Choice of a supercell: 2 s on 16 vCPUs (Intel Xeon).", "The learned potential PET-OMat, relaxations of a supercell with a vacancy (139 atoms, 1 defect position): 58 s on 16 vCPUs (AMD EPYC).", "r²SCAN+rVV10 relaxation in a fixed cell (139 atoms, 9 k-points, spin-polarised, 5 steps): 4.8 min on 16 vCPUs (AMD EPYC).", "r²SCAN+rVV10 single point, 4 runs (spin-polarised): from 27 s (20 atoms, 63 k-points) to 8.6 min (139 atoms, 75 k-points) on 16 vCPUs, summing to 19 min.", "r²SCAN+rVV10 relaxation in a fixed cell, 2 runs (9 k-points, spin-polarised): 11 min (139 atoms, 5 steps) and 21 min (140 atoms, 4 steps) on 16 vCPUs (Intel Xeon).", "r²SCAN+rVV10 single point (139 atoms, 75 k-points, spin-polarised): 50 min on 32 vCPUs (Intel Xeon).", "r²SCAN+rVV10 single point (139 atoms, 9 k-points, spin-polarised): 6.3 min on 16 vCPUs (Intel Xeon).", "Together these used 43 vCPU-hours.", "Its runs, timed or not, include those on the perfect crystal, but not any shared ones behind its element's energy.", "Besides those, the learned potential PET-OMat, relaxations with an atom of another element moved into the empty site: 32 min on 16 vCPUs (AMD EPYC), for 64 vacancies at once."]}}